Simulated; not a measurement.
{"formula": "CsC6HO4Cl2·2H2O", "space_group": "P2_1/c", "property": "orbital make-up of the electronic states", "method": {"name": "r²SCAN+rVV10, with Löwdin's projections of the states", "program": "our DFT code", "known_error": "In our tests on 61 crystals, our DFT code and VASP agreed within 0.05 eV on a centre and 1 point on a share nine times in ten, but another choice of orbitals often changes a share by 10 to 60% of itself, and typically moves a centre by 0.1 eV, or by 0.3 for an early metal's d and 0.7 for a metal's p."}, "notes": ["Our DFT code projects the states on free atoms' orbitals, made orthogonal by Löwdin's method, and our own script averages over energy, so counts and shares are approximate.", "A shell's centre is the mean energy of the middle 80% of its filled states, over all its element's atoms, and its marks are the means around their 10% and 90% points. Its count includes its share of the bonds, so a formally empty shell has one too.", "What a shell has below the lowest energy that is counted, as in the 2s bands of N, O and F, is left out, so its count can be short.", "Energies are from the valence-band top, and states are counted down to −12 eV, or −17 for Cs 5p. A shell may have gaps between its marks, so its centre is a mean and needn't be a level. Weight in a distant band can pull a mark far out, and the centre too.", "The shares of the highest filled and the lowest empty state are means over any states that are degenerate with them. Those within 0.3 eV can differ, since a flatter band nearby can outweigh that state.", "The rest of the states lies in shells that aren't named, such as most elements' outer s, or in no orbital, as between the atoms. Most metals' empty p shells aren't projected on, so their neighbours' counts and shares take in part of that weight.", "The empty d shell of Cs isn't projected on, so the other atoms' shares take in part of that weight.", "These states are calculated without spin–orbit coupling, which would split Cs 5p.", "The remaining notes are on the crystal's structure and ground state.", "The gap in r²SCAN+rVV10 is typically 20 to 30% too narrow, by our tests."], "caution": "The crystal's structure or ground state is in some doubt; see the notes after the results.", "values": {"filled_shells": {"Cs 5p": {"electrons_per_atom": 6.0, "centre_eV": -6.78, "lower_mark_eV": -7.3, "upper_mark_eV": -5.5}, "H 1s": {"electrons_per_atom": 0.4, "centre_eV": -8.06, "lower_mark_eV": -9.7, "upper_mark_eV": -4.9}, "C 2p": {"electrons_per_atom": 2.2, "centre_eV": -5.95, "lower_mark_eV": -9.9, "upper_mark_eV": -0.9}, "O 2p": {"electrons_per_atom": 4.7, "centre_eV": -4.38, "lower_mark_eV": -8.5, "upper_mark_eV": -1.4}, "Cl 3p": {"electrons_per_atom": 5.1, "centre_eV": -3.66, "lower_mark_eV": -6.9, "upper_mark_eV": -1.6}}, "shares_within_0.3_eV_of_the_valence_band_top_percent": {"C 2p": 51, "O 2p": 24, "Cl 3p": 23, "the rest": 2}, "shares_within_0.3_eV_of_the_conduction_band_bottom_percent": {"C 2p": 54, "O 2p": 43, "Cl 3p": 1, "the rest": 2}, "shares_of_the_highest_filled_state_percent": {"C 2p": 52, "Cl 3p": 25, "O 2p": 22, "the rest": 1}, "shares_of_the_lowest_empty_state_percent": {"C 2p": 54, "O 2p": 43, "Cl 3p": 1, "the rest": 2}}, "structure": {"cell": {"a": 9.332, "b": 6.799, "c": 17.34, "beta": 116.81}, "sites": [["Cs", "4e", 0.1771, 0.0585, 0.1438], ["H", "4e", 0.0631, 0.1263, 0.4443], ["H", "4e", 0.0867, 0.6384, 0.0392], ["H", "4e", 0.2315, 0.5347, 0.1786], ["H", "4e", 0.3756, 0.0332, 0.7705], ["H", "4e", 0.4529, 0.0746, 0.6713], ["C", "4e", 0.3011, 0.6899, 0.4758], ["C", "4e", 0.3022, 0.7386, 0.8985], ["C", "4e", 0.3991, 0.2384, 0.9479], ["C", "4e", 0.4003, 0.1849, 0.5235], ["C", "4e", 0.4402, 0.6778, 0.8966], ["C", "4e", 0.4637, 0.6688, 0.5571], ["O", "4e", 0.0541, 0.6222, 0.0844], ["O", "4e", 0.1782, 0.6437, 0.4811], ["O", "4e", 0.2809, 0.1228, 0.5304], ["O", "4e", 0.3338, 0.0338, 0.7078], ["O", "4e", 0.4381, 0.6101, 0.8259], ["O", "4e", 0.4625, 0.5913, 0.6218], ["Cl", "4e", 0.1225, 0.7293, 0.8054], ["Cl", "4e", 0.2173, 0.2291, 0.8561]], "relaxed_in": "r²SCAN+rVV10", "starting_structure": "a measured one from the Crystallography Open Database"}, "ground_state": {"method": "r²SCAN+rVV10", "program": "our DFT code", "energy_above_hull_meV_per_atom": 233, "magnetic_order": "none"}, "notes_on_the_results": {"notes": ["The highest energy at which Cs 5p holds most of the states is −6.73 eV, with no empty range between that and the next filled states.", "The remaining notes are on the crystal's structure and ground state.", "Its volume ends 6% smaller than in the measured structure from which it began."]}, "run_times": {"this_property": ["Our DFT code, r²SCAN+rVV10 single point with density of states (80 atoms, 36 k-points, 192-point k-mesh for the density of states): 4.8 min on 16 vCPUs (AMD EPYC)."]}}